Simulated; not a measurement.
{"formula": "BaNpNbO6", "space_group": "P-31c", "property": "refractive index and optical absorption", "method": {"name": "r²SCAN by independent particles, moved to HSE06's gap, without excitons, local fields, phonons or spin–orbit coupling", "program": "dft", "known_error": "In our test on PbTe, whose gap spin–orbit coupling nearly closes, this method falsely made it a solar cell of 28% efficiency."}, "notes": ["Spin–orbit coupling, which is left out, splits a partly filled f shell, and may change the gap and this spectrum markedly.", "The onsets share the error of HSE06's gap. We have no test on such magnets, and in our tests on four magnetic dioxides of actinides HSE06 missed the measured gap by 0.3 eV on average.", "The remaining notes are on the crystal's structure and ground state.", "A partly filled 5f shell has several states in r²SCAN, and a calculation can end in one that is up to 0.1 eV per atom above the lowest, with another gap and another ranking of the magnetic orders.", "The ground state's moments on neptunium are the spins alone, without the orbital moments that spin–orbit coupling brings. The real moments on neptunium, and their order, may be quite different, or they may vanish.", "r²SCAN puts the filled 5f levels of neptunium too high and the empty ones too low, so the real gap may be much wider than r²SCAN's, as it was by 1.5 to 2 eV in our tests of three dioxides.", "The ground state's two gaps alone don't show whether spin–orbit coupling has inverted the bands.", "With spin–orbit coupling a gap in r²SCAN is usually too narrow, unless the bands are inverted, so it needn't be nearer the real one than the gap without.", "r²SCAN can choose the wrong magnetic order, or give one to a crystal that really has none."], "caution": "Some of these results are doubtful; see the notes after them.", "values": {"refractive_index_at_long_wavelengths": 1.99, "electronic_permittivity": 3.94, "refractive_index_at_589_nm": 2.05, "refractive_index_at_589_nm_by_polarisation": {"across c": 2.13, "along c": 1.87}, "birefringence_at_long_wavelengths": 0.21, "birefringence_at_589_nm": 0.258, "abbe_number": 16, "onset_of_direct_absorption_at_1_per_μm_eV": 2.98, "onset_above_band_gap_eV": 0.05, "onset_of_direct_absorption_at_10_per_μm_eV": 3.0, "direct_absorption_at_589_nm_per_μm": 0, "efficiency_of_an_ideal_solar_cell_0.5_μm_thick_by_direct_absorption_percent": 4.3}, "structure": {"cell": {"a": 5.604, "c": 11.134}, "sites": [["Ba", "2b", 0, 0, 0], ["Np", "2c", "1/3", "2/3", 0.25], ["Nb", "2d", "2/3", "1/3", 0.25], ["O", "12i", 0.0178, 0.3935, 0.6502]], "relaxed_in": "r²SCAN", "starting_structure": "a calculated one from the Alexandria database"}, "ground_state": {"method": "r²SCAN", "program": "dft", "energy_above_hull_meV_per_atom": 92, "magnetic_order": "ferromagnetic", "kind_of_order_is_decided_in_this_method": false}, "notes_on_the_results": {"notes": ["Spin–orbit coupling takes much of r²SCAN's gap, so this spectrum, which lacks it, may be far from the real one.", "Every transition is moved up by 2.07 eV, which makes the least direct gap 2.98 eV, as in HSE06. The band gap in HSE06 is 2.93 eV, and without phonons nothing is absorbed between the two.", "The transition across r²SCAN's least direct gap, at M, is weak: its Kane energy 2|p|²/m is 0.04 eV, as a mean over polarisations (0.06 across c and 0.00 along c). That is summed over the 2 transitions within about 0.03 eV of the lowest. The first transition at that point whose mean Kane energy is 1 eV or more lies 2.84 eV higher. But absorption is strong just above that gap, so the transition across the least direct gap doesn't describe the edge.", "The polarisations' onsets lie close together: their spread, from where one reaches 1 per μm to where all do, is 0.04 eV.", "Up to 10 eV, the mean ε₂, smoothed by 0.1 eV, has 5 peaks, of which the lowest in energy and the most prominent are 0.73 at 3.5 eV, 3.5 at 6.0 eV, 4.1 at 6.6 eV and 4.7 at 7.5 eV.", "Sunlight (AM1.5G) offers 2.3 mA/cm² above the band gap of 2.93 eV, of which a film 500 nm thick on a mirror, with no reflection at its front, absorbs 1.8. With only the radiative loss of a perfect absorber with that gap, a film's efficiency would be 4.3%. That is as uncertain as the absorption near the edge.", "The shift exceeds the gap that it corrects, so the strength of the absorption near the edge is uncertain. Where that absorption is strong, the index is uncertain too, even at long wavelengths. In a magnet one shift for all transitions is crude, and those within an ion's own shell, which colour many such crystals, are missing. With Np, spin–orbit coupling could lower the edge by anything from almost nothing to about 1.2 eV, and no value from this spectrum is corrected for that. If p, d or f levels of Np form a band edge, spin–orbit coupling mixes them, which can brighten a weak or forbidden transition, though not one that parity forbids. r²SCAN misplaces the f levels of Np, so the transitions from or to them are unreliable.", "The remaining notes are on the crystal's structure and ground state.", "The magnetic order is undecided, since the lowest states are too close to rank with confidence."]}, "run_times": {"this_property": ["HSE06 single point, 2 runs (18 atoms, 32 k-points, spin-polarised): 3.0 to 6.0 min each on 16 vCPUs.", "PBEsol+U single point, 2 runs (18 atoms, 12 k-points, spin-polarised): 5 to 7 s each on 4 vCPUs (AMD EPYC).", "PBEsol+U search for the lowest filling of the orbitals (18 atoms, 12 k-points, spin-polarised, light settings): 76 s on 4 vCPUs (AMD EPYC).", "r²SCAN single point with independent-particle optics, 2 runs (18 atoms, 196 k-points, spin-polarised): 20 s (1 k-point for the optics, 69 empty bands) and 7.1 min (106 empty bands, k·p interpolation between the k-points) on 16 vCPUs (AMD EPYC).", "Together these used 4.5 vCPU-hours."]}}